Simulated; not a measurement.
{"formula": "Rb2KIrO6", "space_group": "Fm-3m", "property": "Bader charges", "method": {"name": "r²SCAN, with Bader's analysis of the density", "program": "our DFT code", "known_error": "In our tests on over 100 crystals, our DFT code's and VASP's mean charges of an element differed by 0.01 e in the median, and by about 0.3 e at most, in perchlorates, where our DFT code's match a calculation with all the electrons."}, "notes": ["A Bader charge is not an oxidation state: in a salt it's usually smaller, and in an alloy it also counts how the atoms share the space.", "Our own script averages the atoms' charges, and gives any maximum of the density on a bond between two like atoms of a non-metal or metalloid to those atoms.", "The values leave out spin–orbit coupling."], "caution": "The crystal's structure or ground state is in some doubt; see the notes after the results.", "values": {"mean_charges_e": {"Rb": 0.9, "K": 0.86, "Ir": 2.78, "O": -0.9}, "mean_basin_volumes_Å3": {"Rb": 25.7, "K": 17.5, "Ir": 9.1, "O": 15.8}}, "structure": {"cell": {"a": 8.841}, "sites": [["Rb", "8c", 0.25, 0.25, 0.25], ["K", "4a", 0, 0, 0], ["Ir", "4b", 0.5, 0.5, 0.5], ["O", "24e", 0.2924, 0, 0]], "relaxed_in": "r²SCAN", "starting_structure": "a calculated one from the Alexandria database"}, "ground_state": {"method": "r²SCAN", "program": "our DFT code", "energy_above_hull_meV_per_atom": 72, "magnetic_order": "none"}, "notes_on_the_results": {"notes": ["The remaining notes are on the crystal's structure and ground state.", "In our tests on compounds of Rh, Ir, Pd, Pt or Au with oxygen or a halogen, so narrow a gap in r²SCAN was typically 45 to 65% narrower than HSE06's, which may itself be too wide."]}, "run_times": {"this_property": ["Our DFT code, r²SCAN single point with Bader charges (10 atoms, 6×6×6 k-mesh): 14 s on 4 vCPUs (Intel Xeon)."]}}